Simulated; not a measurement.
{"formula": "CrFe5Pt6", "space_group": "Cmmm", "property": "plasma frequency and Fermi velocity", "method": {"name": "r²SCAN", "program": "The DFT code and BoltzTraP2 26.3.1", "known_error": "In our tests on 28 metals, its plasma frequencies missed the measured ones by 13% in the median and were mostly too high, most of all in the magnets Fe and FeSn, at 1.7 and 2.6 times the measured."}, "notes": ["BoltzTraP2 interpolated the bands from 1367 irreducible k-points. The sums over the Fermi surface are at 300 K, without spin–orbit coupling. The plasma frequency is Drude's, unscreened. All electrons are taken to have one mean free path λ, which isn't calculated. Correlations that make electrons heavier are left out.", "These are the figures of the magnetic order that is given, and can change much with that order.", "The remaining notes are on the crystal's structure and ground state.", "r²SCAN puts the magnetic metals Cr, Fe and Co too low in energy beside many of their compounds, so one that has been made can seem unstable, most of all where that element is among its competing phases.", "r²SCAN can give a metal moments that are too large, or that the real one lacks, and can choose the wrong order."], "values": {"plasma_frequency_eV": 4.72, "rms_fermi_velocity_1e5_m_per_s": 4.41, "resistivity_times_mean_free_path_1e-16_ohm_m2": 12.9, "lowest_plasma_frequency_eV": 4.39, "highest_plasma_frequency_eV": 4.97, "resistivity_times_mean_free_path_along_best_axis_1e-16_ohm_m2": 11.1, "resistivity_times_mean_free_path_along_worst_axis_1e-16_ohm_m2": 17.2, "spin_polarisation_of_current_percent": 61}, "structure": {"cell": {"a": 3.856, "b": 11.605, "c": 7.503}, "sites": [["Cr", "2a", 0, 0, 0], ["Fe", "2d", 0, 0, 0.5], ["Fe", "4i", 0, 0.3321, 0], ["Fe", "4j", 0, 0.3308, 0.5], ["Pt", "4l", 0, 0.5, 0.2518], ["Pt", "8n", 0, 0.1666, 0.2491]], "relaxed_in": "r²SCAN", "starting_structure": "a calculated one from the Alexandria database"}, "ground_state": {"method": "r²SCAN", "program": "dft", "energy_above_hull_meV_per_atom": 8, "magnetic_order": "ferrimagnetic"}, "notes_on_the_results": {"notes": ["The plasma frequency is 4.97 eV along a, 4.78 along b and 4.39 along c, with a root mean square of 4.72.", "The resistivity times λ is 11.1 × 10⁻¹⁶ Ω m² along a, 12.0 along b and 17.2 along c, with a harmonic mean of 12.9.", "The mean plasma frequency is 4.23 eV for the majority spin and 2.10 eV for the minority spin, which add in squares. In these sums the two spins have 0.14 and 0.47 states per eV and atom, with root-mean-square velocities of 8.30 and 2.23 × 10⁵ m/s. With one relaxation time, the current's spin polarisation is 61%, in favour of the majority spin."]}, "run_times": {"this_property": ["r²SCAN single point with band energies, 11 runs (12 atoms, 540 k-points, spin-polarised): from 23 s (bands at 275 k-points) to 50 s (bands at 320 k-points) on 16 vCPUs (AMD EPYC), summing to 6.9 min.", "BoltzTraP2, band interpolation and Boltzmann transport, 4 runs (12 atoms, 16 bands): from 22 s (88 irreducible k-points) to 39 s (1,367 irreducible k-points) on 4 vCPUs (AMD EPYC), summing to 2.1 min.", "Together these used 2.0 vCPU-hours."]}}